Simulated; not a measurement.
{"formula": "HgTl4OSe", "space_group": "P2_1/m", "property": "electric field gradients and quadrupole couplings", "method": {"name": "r²SCAN+rVV10", "program": "dft", "known_error": "These runs use's own PAW data, which differ from the ground state's."}, "notes": ["The gradients are for atoms at rest. Vzz is the tensor's principal value of largest size. A coupling is the size of eQVzz/h, for the isotope's tabulated quadrupole moment Q (Stone, IAEA, INDC(NDS)-0833, 2021). A site's number counts its element's sites in the structure's order.", "Spin–orbit coupling is left out, which can move the gradients at and beside Hg and Tl. In our tests it moved some heavy elements' by next to nothing, and Bi's in Bi₂Se₃ by over half.", "The remaining notes are on the crystal's structure and ground state.", "Without spin–orbit coupling, a narrow gap in r²SCAN+rVV10 of a compound of Sb, Te, Hg or Tl can be too wide as well as too narrow."], "caution": "Some of these results are doubtful; see the notes after them.", "structure": {"cell": {"a": 6.743, "b": 6.843, "c": 8.899, "beta": 109.37}, "sites": [["Hg", "2e", 0.2647, 0.25, 0.0976], ["Tl", "2e", 0.5772, 0.25, 0.8543], ["Tl", "2e", 0.6332, 0.25, 0.445], ["Tl", "4f", 0.0599, -0.0026, 0.7587], ["O", "2e", 0.8097, 0.25, 0.72], ["Se", "2e", 0.2167, 0.25, 0.5224]], "relaxed_in": "r²SCAN+rVV10", "starting_structure": "a calculated one from the Alexandria database"}, "values": {"sites": {"Hg": {"Vzz_1e21_V_per_m2": 6.6, "asymmetry": 0.63, "Vzz_axis": "along b", "isotope": "201Hg", "quadrupole_coupling_size_MHz": 61.7, "highest_NQR_line_MHz": 32.9}, "Tl1": {"Vzz_1e21_V_per_m2": -48.3, "asymmetry": 0.51}, "Tl2": {"Vzz_1e21_V_per_m2": -36.1, "asymmetry": 0.57}, "Tl3": {"Vzz_1e21_V_per_m2": -23.1, "asymmetry": 0.35}, "O": {"Vzz_1e21_V_per_m2": 1.34, "asymmetry": 0.96, "isotope": "17O", "quadrupole_coupling_size_MHz": 0.83, "highest_NQR_line_MHz": 0.221}, "Se": {"Vzz_1e21_V_per_m2": 3.36, "asymmetry": 0.78}}}, "ground_state": {"method": "r²SCAN+rVV10", "program": "dft", "energy_above_hull_meV_per_atom": 39, "magnetic_order": "none"}, "notes_on_the_results": {"notes": ["We haven't compared a gradient at Hg, Tl1, Tl2 and Tl3 with measurement, so the known error doesn't cover it.", "Where the asymmetry is near 1, Vzz's sign and axis say little."]}, "run_times": {"this_property": ["r²SCAN+rVV10 single point with electric field gradients (14 atoms, 96 k-points): 64 s on 4 vCPUs (Intel Xeon)."]}}